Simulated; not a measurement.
{"formula": "TiPd4Zn3", "space_group": "Pmma", "property": "optical response and colour of a metal", "method": {"name": "r²SCAN", "program": "dft", "known_error": "In our tests on 21 metals, its reflectance near 633 nm missed the measured one by 4 percentage points in the median, but by 19 to 28 in copper, TiN and AuAl₂, and in an earlier test by 38 in VN."}, "notes": ["The spectrum is that of independent particles, without local fields or spin–orbit coupling. The free electrons' damping isn't calculated, but taken as 0.1 eV. The transitions between bands are smeared by 0.1 eV, and their lifetimes, which would smooth peaks and dips, are left out.", "A reflectance is a flat surface's at normal incidence, and the colour is that of its mirror reflection in daylight. They and ε are means over polarisations. The film is free-standing and has that mean ε, and the sunlight is AM1.5G. The sphere is far smaller than the wavelength, and a value for a range is a mean over photon energy.", "The lowest plasmon is taken as the first energy at which ε₁ rises through zero with an ε₂ under 2, or under 5 if that zero is sharp. The strongest peak of energy loss can lie far higher. Over 8 eV ε₁ often grazes zero, so the plasmon can be many eV wide, and another zero could have counted. Its energy hasn't been tested against measurement."], "caution": "The crystal's structure or ground state is in some doubt; see the notes after the results.", "structure": {"cell": {"a": 8.903, "b": 5.7, "c": 4.514}, "sites": [["Ti", "2a", 0, 0, 0], ["Pd", "4h", 0, 0.2528, 0.5], ["Pd", "4k", 0.25, 0.2536, 0.0802], ["Zn", "2b", 0, 0.5, 0], ["Zn", "2e", 0.25, 0, 0.5757], ["Zn", "2f", 0.25, 0.5, 0.5787]], "relaxed_in": "r²SCAN", "starting_structure": "a guess, made by putting other elements into a known structure and scaling its cell"}, "values": {"unscreened_plasma_energy_of_free_electrons_eV": 3.45, "least_unscreened_plasma_energy_over_polarisations_eV": 2.7, "polarisation_of_plasmon_and_onset": "along a", "lowest_plasmon_eV": 11.81, "interband_onset_eV": null, "reflectance_percent": {"450 nm": 54, "550 nm": 57, "633 nm": 55, "650 nm": 54}, "permittivity_at_633_nm": {"ε1": 2.7, "ε2": 24}, "interband_ε2": {"0.5 eV": 68, "0.75 eV": 56, "1 eV": 47, "1.25 eV": 28, "1.5 eV": 22, "2 eV": 24, "3 eV": 15, "5 eV": 6.6}, "colour_CIELAB": {"L*": 80, "a*": -2, "b*": 2, "C*": 3}, "sunlight_absorbed_by_an_opaque_piece_percent": 40, "daylight_through_a_10_nm_film_percent": 19, "width_of_hyperbolic_range_eV": 0.0, "absorption_of_a_small_sphere_in_water_um2_per_um3": {"400 to 700 nm": 14, "700 to 1350 nm": 5.3}, "mean_interband_ε2_from_800_to_2500_nm": 43}, "ground_state": {"method": "r²SCAN", "program": "dft", "energy_above_hull_meV_per_atom": 20, "magnetic_order": "none"}, "notes_on_the_results": {"notes": ["The free electrons' plasma energy is 3.45 eV (3.8 along a, 2.7 along b and 3.7 along c). The plasmon is given for light polarised along a, where the crystal conducts best. That polarisation's ε₁ first rises through zero at 0.69 eV, but with an ε₂ of 60 that is too damped to count as a plasmon. The lowest zero that is sharp, or has little loss, is the plasmon at 11.81 eV.", "For light polarised along a, the ε₂ of the transitions between bands is already over 1 at 0.3 eV, the lowest energy that is looked at, so no onset is given. A clear window, in which it stays under 1 just above the plasmon, is looked for only where the plasmon lies under 5 eV.", "At 633 nm, by axis, ε is 3.1 + 27i along a, −0.16 + 22i along b and 5.2 + 23i along c. Depending on the polarisation, it reflects 57% along a, 55% along b and 53% along c, a contrast of 4 points.", "The absorption of a small sphere of it in water has no strong, clear peak between 0.5 and 5 eV, but rises to 78 μm² per μm³ by 5 eV. The sphere's plasmon needs ε₁ near −3.5 and a small ε₂.", "From 1.88 eV to 2.61 eV, ε₁ is negative for one polarisation and positive for another, and that is the widest of several such stretches. But to count as hyperbolic it has to be larger in size than ε₂ in both, and no such range is 0.05 eV wide. Within that stretch it comes nearest at 2.11 eV, where ε is −1.6 + 29i along a, 0.04 + 20i along b and 1.5 + 26i along c.", "The remaining notes are on the crystal's structure and ground state.", "Another structure of this formula, one from Alexandria in space group I4/mmm, lies 13 meV per atom below the crystal."]}, "run_times": {"this_property": ["r²SCAN single point with independent-particle optics (16 atoms, 280 k-points, 140-point k-mesh for the optics, 243 bands, k·p interpolation between the k-points): 1.8 min on 4 vCPUs (AMD EPYC)."]}}